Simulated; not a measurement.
{"formula": "LiWSbO6", "space_group": "Pbcn", "property": "surface energy and band edges", "of": {"face": "(1 1 0)", "termination": "LiO, with O at 0.50 Å beneath it as cut"}, "method": {"name": "r²SCAN on a slab, with HSE06 for the band edges that are marked so", "program": "dft", "known_error": "In our tests on ten faces, ionisation energies were on average 0.4 eV off in HSE06 and 0.8 in r²SCAN, and up to 1.1 and 1.7 too low (MgO), and seven faces' affinities 0.3 and 0.4 eV off on average, and up to 0.9 and 1.2; the surface energy is untested."}, "notes": ["The band edges are the crystal's own, and leave out the face's states in the gap.", "The cut breaks 13.3 Li–O (2.09 to 2.26 Å) and 4.4 Sb–O (1.98 Å) bonds per nm², for the two new faces together.", "The slab is bare and stoichiometric. A learned potential (PET-OMat) chose its cut and starting positions, from which r²SCAN relaxed it, with its middle held. A reconstruction may have been missed.", "The values leave out spin–orbit coupling.", "The remaining notes are on the crystal's structure and ground state.", "In a wide-gap oxide of Ti, V, Nb, Ta, Mo or W, the gap in r²SCAN is typically 0 to 15% below the measured edge of absorption, by our tests."], "structure": {"cell": {"a": 4.683, "b": 17.485, "c": 4.992}, "sites": [["Li", "4c", 0, 0.0492, 0.25], ["W", "4c", 0, 0.3987, 0.25], ["Sb", "4c", 0, 0.7184, 0.25], ["O", "8d", 0.2047, 0.3646, 0.5584], ["O", "8d", 0.2431, 0.2933, 0.0777], ["O", "8d", 0.2475, 0.0415, 0.6047]], "relaxed_in": "r²SCAN", "starting_structure": "a calculated one from the Materials Project", "slab": {"atoms": 180, "thickness_A": 22.6, "surface_cell": {"a": 4.99, "b": 18.1, "gamma": 90.0}}}, "values": {"surface_energy_J_per_m2": 0.95, "ionisation_energy_eV": 7.85, "electron_affinity_eV": 4.58, "ionisation_energy_hse06_eV": 8.6, "electron_affinity_hse06_eV": 4.37, "gap_at_face_eV": 2.82, "filled_surface_states_above_valence_top_eV": 0.31, "empty_surface_states_below_conduction_bottom_eV": 0.15, "tensile_surface_stress_averaged_over_directions_N_per_m": -1.6, "outer_atoms_move_out_from_slab_middle_A": {"O": -0.19, "Li": -0.45}}, "ground_state": {"method": "r²SCAN", "program": "dft", "energy_above_hull_meV_per_atom": 0, "magnetic_order": "none"}, "run_times": {"this_property": ["The learned potential PET-OMat, first guess at the structure, which DFT may not use (36 atoms): 14 s on 4 vCPUs (AMD EPYC).", "The learned potential PET-OMat, screening and relaxations of candidate slabs, 4 runs: from 4.3 min (at most 128 atoms, 1 face) to 19 min (at most 128 atoms, 10 faces) on 16 vCPUs, summing to 47 min.", "r²SCAN relaxation in a fixed cell, 6 runs (cell with vacuum): from 14 s (36 atoms, 16 k-points, 6 steps) to 2.7 min (180 atoms, 4 k-points, 8 steps) on 16 vCPUs (Intel Xeon), summing to 8.0 min.", "r²SCAN single point, 9 runs: from 11 s (36 atoms, 60 k-points) to 1.8 min (180 atoms, 5 k-points, cell with vacuum) on 16 vCPUs, summing to 7.2 min.", "r²SCAN single point, 3 runs (36 atoms): from 12 s (35 k-points) to 19 s (50 k-points) on 4 vCPUs (AMD EPYC), summing to 45 s.", "r²SCAN single point with band energies, 3 runs (cell with vacuum): from 35 s (72 atoms, 25 k-points, bands at 38 k-points) to 6.8 min (180 atoms, 10 k-points, bands at 13 k-points) on 16 vCPUs, summing to 11 min.", "r²SCAN single point with band energies (36 atoms, 18 k-points, bands at 1 k-point): 8 s on 4 vCPUs (AMD EPYC).", "HSE06 single point, 4 runs: from 26 s (36 atoms, 9 k-points, cell with vacuum) to 5.6 min (108 atoms, 3 k-points, cell with vacuum) on 16 vCPUs (Intel Xeon), summing to 11 min.", "Together these used 22 vCPU-hours.", "These runs were for 3 cuts of its faces together."]}}